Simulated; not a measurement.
{"formula": "KMn5Br12", "space_group": "C2/m", "property": "magnetic ground state among collinear orders", "method": {"name": "r²SCAN+U+rVV10 (U = 1.7 eV on Mn)", "program": "dft", "known_error": "On oxides and halides with a U in our tests, it told rightly whether a magnet has a net moment or is an antiferromagnet in 158 of 184, missed measured ordered moments by 0.3 μB on average, and gave an order to 10 of 11 that really have none. Its competing phases and elements may have used any of our builds. Put on one zero, their energies agreed within 0.13 meV per atom in nine of ten, but about one magnetic run in fifty ended in another state."}, "notes": ["The moments are spins alone, and a site's is that within a sphere whose radius is about 0.4 of its atom's shortest bond.", "A label such as Mn1 counts that element's sites, in the structure's order.", "The polarisation is averaged over about 0.1 eV."], "caution": "Some of these results are doubtful; see the notes after them.", "structure": {"cell": {"a": 6.825, "b": 11.814, "c": 12.773, "beta": 100.31}, "sites": [["K", "2a", 0, 0, 0], ["Mn", "2d", 0, 0.5, 0.5], ["Mn", "4g", 0, 0.3333, 0], ["Mn", "4h", 0, 0.166, 0.5], ["Br", "4i", 0.1256, 0, 0.3799], ["Br", "4i", 0.3508, 0, 0.873], ["Br", "8j", 0.1279, 0.3337, 0.3831], ["Br", "8j", 0.2388, 0.1967, 0.1272]], "relaxed_in": "r²SCAN+U+rVV10 (U = 1.7 eV on Mn)", "starting_structure": "a calculated one from the Alexandria database"}, "values": {"magnetic_order": "ferromagnetic", "kind_of_order_is_decided_in_this_method": false, "net_moment_μB_per_formula_unit": 24.0, "magnetisation_T": 0.55, "site_moments_μB": {"Mn1": 4.58, "Mn2": 4.37, "Mn3": 4.58, "Br1": 0.06, "Br2": -0.03, "Br3": 0.06, "Br4": -0.03}, "spin_polarisation_at_fermi_level_percent": 100, "whole_band_gap_of_the_insulating_spin_eV": 4.15, "list_of_orders": [{"order": "parallel spins", "energy_meV_per_magnetic_atom": 0}, {"order": "spins opposed in none of the Mn3–Mn3 pairs at 3.92 Å, none of the Mn1–Mn3 pairs at 3.94 Å, half of the Mn2–Mn3 pairs at 6.68 Å and half of the Mn1–Mn2 pairs at 6.68 Å", "energy_meV_per_magnetic_atom": 0.4}, {"order": "spins opposed in none of the Mn3–Mn3 pairs at 3.92 Å, none of the Mn1–Mn3 pairs at 3.94 Å, all of the Mn2–Mn3 pairs at 6.68 Å and all of the Mn1–Mn2 pairs at 6.68 Å", "energy_meV_per_magnetic_atom": 0.9}, {"order": "spins opposed in all of the Mn3–Mn3 pairs at 3.92 Å, half of the Mn1–Mn3 pairs at 3.94 Å, half of the Mn2–Mn3 pairs at 6.68 Å and none of the Mn1–Mn2 pairs at 6.68 Å", "energy_meV_per_magnetic_atom": 2.2}]}, "ground_state": {"method": "r²SCAN+U+rVV10", "program": "dft", "energy_above_hull_meV_per_atom": 49}, "notes_on_the_results": {"notes": ["By their coarse meshes of k-points, the list's energies can be several meV off.", "The magnetic order is undecided, since the lowest states are too close to rank with confidence. One of them has opposed spins and no net moment, and the values are for another.", "This is the lowest state found from 36 collinear starts. The list's distances and energies, per Mn, are from rougher runs with fewer k-points, on the structure relaxed from parallel spins. With the full k-points, and relaxed only where that promised a gain, the best other state lies 0.4 meV per Mn higher. The list leaves out further states, from +2.2 up.", "The electrons with a U may settle in several states, and this is the lowest that a search found in this cell.", "The ground state's Fermi level lies about 0.1 eV below a gap of about 3.3 eV, with 1 hole between them for every 18 atoms. It is a half-metal, with its gap in the minority spin.", "The crystal comes out as a metal with its U, which suits insulators: a U favours moments, and an order of charges or orbitals that would open a gap can be missed."]}}